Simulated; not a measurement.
{"step": "H in the N vacancy → the vacancy + H on a nearby anion, in a cell of charge +2", "site": "a vacancy of N", "place": "3.3 Å into the GaN from interface 1, GaN(1-100) under SiO₂", "stack": "SiO₂ on GaN(1-100)", "series": ["the reactions of one N vacancy (at N119, a vacancy of N) in a stack of SiO₂ on GaN(1-100), by the reagent", "the step H in the N vacancy → the vacancy + H on a nearby anion, in a cell of charge +2, at the N vacancy of GaN in a stack of SiO₂ on GaN(1-100), by its depth at interface 1, GaN(1-100) under SiO₂"], "model": "The clean cell has 269 atoms and is 12.7 × 10.4 Å in the plane. It repeats 13 Å of GaN and 12 Å of amorphous SiO₂, with no vacuum. In the plane the GaN has r²SCAN's lattice constant (a = 3.184 Å). The film is one small, fully bonded network of about 2.2 g/cm³, which stands in for the glass. Each face has seven Ga–O and seven N–Si bonds to the film. The cell is one of 48 networks that were annealed by switching bonds under a model of springs, with four H atoms on chosen sorts of site. The learned potential PET-MAD relaxed the lowest, and r²SCAN chose among eight for a low energy, a clean gap, a small field in the channel and a usual density. The cell was aged until 47 anneals and pushes with PET-MAD proposed nothing that r²SCAN put 0.01 eV lower. r²SCAN then relaxed its atoms and its period. A real interface has many local structures, and this is only one.", "method": "Plane-wave PAW DFT in our DFT code, with waves that fade out about a cutoff of 510 eV and end at 561, the one k-point (¼, ¼, ¼) and 0.01 eV of Gaussian smearing. A model of springs sketched routes for this step, with its possible partners and the sides from which they meet. A learned potential followed those, and proposed 4 routes. The meta-GGA r²SCAN took a single point at each one's top, and relaxed the ends of each, with all atoms free in a fixed lattice. It ran a climbing-image nudged elastic band of five inner images on 1 of them. The screened hybrid HSE06 then relaxed that route's ends and band again. The values in the double range-separated hybrid HISS are single points on HSE06's structures. A charge's periodic images are removed by this study's own solution of Komsa and Pasquarello's model for layered dielectrics. A band edge is the bulk's in the same functional, lined up by the potential in its layer. Every functional's start, top and end were solved with a search for lower electronic states. This is one step at one site of one model, and another mechanism can be lower. The energies have no vibrations, tunnelling or temperature.", "known_errors": "Against 10 measured activation energies of H₂'s reaction with dangling bonds and of the H's loss, with zero-point terms, HSE06 was 0.35 eV off on average (16% of their size). That missed our marks, but beat predicting no change between like cases. The others' mean misses were: HISS 0.36 eV (17%), r²SCAN 0.39 eV (18%). At the Si and Ge of a channel, its barriers counted from H₂ in the gas were on average 0.33 eV too low (21%), and its energies to free an H atom 0.48 eV too high (18%). Some of the measured barriers count from H₂ dissolved in the oxide, which could move that first error by 0.1 eV (6%) either way. Those are all in Si, SiGe, SiC or SiO₂, and no other material's, passivant's or step's energy was checked. In 162 cases drawn at random, a wider search from another seed found a top over 0.1 eV lower in r²SCAN for 11, by up to 1.05 eV (65% of its barrier). In 124 cases, VASP's r²SCAN barrier on the same structures differed by 0.01 eV on average (0.9%).", "notes": ["The two paths differ in whether Ga117–H270 changes, so some of the functionals' spread may come from that."], "conventions": "The reaction energy is the end's less the start's. Each is this route's own local minimum, with the reactants or the products side by side, and their lowest form can lie well under it. Atoms keep their numbers in the clean stack, but for added ones and the site's own H, which follow those, and z runs across the layers. Each near atom is given in one periodic image, so a bond may cross the cell's edge. An IAO charge is an atom's charge in our DFT code's intrinsic atomic orbitals. This thin cell's gap is wider than the bulk's, so it can hold a carrier on atoms that it would leave in a thick layer.", "bonds_in_HSE06": {"formed": ["N132–H270"]}, "barrier_eV": {"HSE06": 2.03, "HISS": 2.31, "r²SCAN": 1.99}, "reverse_barrier_eV": {"HSE06": 1.2, "HISS": 1.29, "r²SCAN": 1.11}, "reaction_energy_eV": {"HSE06": 0.84, "HISS": 1.02, "r²SCAN": 0.88}, "agreement_of_the_functionals": {"spread_of_the_barrier": "0.32 eV, or 16% of HSE06's barrier", "all_give_the_reaction_energy_one_sign": true}, "paths": {"HSE06": {"distance_along_it_angstrom": [0.0, 0.4, 1.23, 1.84, 2.21, 2.43, 2.92], "uncorrected_energy_eV": [0.0, 0.06, 0.91, 2.0, 1.25, 0.95, 0.78], "lengths_angstrom": {"Ga131–H270": [3.43, 3.31, 2.72, 2.4, 2.26, 2.23, 2.22], "N132–H270": [3.41, 3.15, 2.31, 1.57, 1.12, 1.06, 1.03]}}, "r²SCAN": {"distance_along_it_angstrom": [0.0, 0.41, 0.96, 1.39, 1.86, 2.39, 2.88], "uncorrected_energy_eV": [0.0, 0.06, 0.47, 1.23, 1.96, 0.99, 0.82], "lengths_angstrom": {"Ga117–H270": [1.95, 2.36, 2.77, 3.02, 3.28, 3.56, 3.69], "Ga131–H270": [3.43, 3.31, 2.91, 2.62, 2.39, 2.23, 2.22], "N132–H270": [3.42, 3.15, 2.62, 2.14, 1.58, 1.06, 1.03]}}}, "hydrogen's_vibrations_in_r²SCAN": {"moving_atoms_with_all_others_held": ["H270"], "harmonic_modes_per_cm": {"start": [758, 810, 844], "top": ["1299i", 769, 1060], "end": [629, 1104, 3108]}, "zero_point_energy_to_add_eV": {"barrier": {"H": -0.036, "D": -0.026}, "reverse_barrier": {"H": -0.187, "D": -0.132}, "reaction_energy": {"H": 0.151, "D": 0.107}}}, "rates": {"about": "Estimates as (kT/h) exp(−barrier/kT), with any zero-point term above, and with no entropy or tunnelling. They are for atoms that already lie as at that end, so the supply of a reactant isn't in them. A barrier under 0.15 eV has none, nor has a path with no top between its ends, or an end that is held or that lies over a dip. The isotope ratio is from the harmonic partition functions of the modes above. An error of 0.1 eV is a factor of 18 at 125 °C, and of 6 at 400 °C.", "forward at 125 °C": {"log10_per_second": {"HSE06": -12.3, "HISS": -15.9, "r²SCAN": -11.8}, "spread_in_decades": 4.1, "rate_over_that_with_D_for_every_moving_H": 1.5}, "forward at 400 °C": {"log10_per_second": {"HSE06": -1.8, "HISS": -3.9, "r²SCAN": -1.5}, "spread_in_decades": 2.4, "rate_over_that_with_D_for_every_moving_H": 1.4}, "reverse at 125 °C": {"log10_per_second": {"HSE06": 0.1, "HISS": -1.0, "r²SCAN": 1.2}, "spread_in_decades": 2.2, "rate_over_that_with_D_for_every_moving_H": 5.0}, "reverse at 400 °C": {"log10_per_second": {"HSE06": 5.6, "HISS": 4.9, "r²SCAN": 6.2}, "spread_in_decades": 1.3, "rate_over_that_with_D_for_every_moving_H": 2.6}}, "electrons_in_HSE06": {"gap of GaN, eV": 3.21, "start": {"iao_charges": {"H270": -0.16, "Ga117": 0.81, "Ga105": 0.83, "Ga99": 0.82, "Ga131": 0.94, "N132": -0.88}, "localised orbitals over the valence edge of GaN": [{"eV": 3.21, "spin": "both", "filling": 0.0, "largest_shares": {"H270": 0.09, "Ga105": 0.08, "Ga117": 0.05, "N107": 0.03}}]}, "top": {"iao_charges": {"H270": 0.13, "Ga117": 0.81, "Ga105": 0.67, "Ga99": 0.66, "Ga131": 0.94, "N132": -0.85}, "localised orbitals over the valence edge of GaN": [{"eV": 2.73, "spin": "both", "filling": 0.0, "largest_shares": {"Ga117": 0.25, "H270": 0.15, "N132": 0.07, "N103": 0.05}}]}, "end": {"iao_charges": {"H270": 0.29, "Ga117": 0.65, "Ga105": 0.65, "Ga99": 0.63, "Ga131": 0.96, "N132": -0.85}, "localised orbitals over the valence edge of GaN": [{"eV": 3.16, "spin": "both", "filling": 0.0, "largest_shares": {"Ga117": 0.06, "Ga105": 0.06, "Ga131": 0.04, "N155": 0.04}}]}}, "ends_in_HSE06": {"start": [{"atom": "H270", "bonds_angstrom": {}}, {"atom": "Ga117", "bonds_angstrom": {"N130": 1.887, "N98": 1.897, "N103": 1.901}, "bond_angles_degrees": [113.0, 113.1, 114.8]}, {"atom": "Ga105", "bonds_angstrom": {"N88": 1.891, "N107": 1.899, "N120": 1.904}, "bond_angles_degrees": [112.5, 113.7, 117.7]}, {"atom": "Ga99", "bonds_angstrom": {"N87": 1.89, "N128": 1.906, "N100": 1.91}, "bond_angles_degrees": [112.2, 113.6, 116.0]}, {"atom": "Ga131", "bonds_angstrom": {"N132": 1.932, "N155": 1.969, "N148": 1.997, "O200": 2.092}, "bond_angles_degrees": [74.7, 86.2, 117.8, 118.2, 119.5, 129.6]}, {"atom": "N132", "bonds_angstrom": {"Ga131": 1.932, "Ga113": 1.938, "Ga145": 1.956, "Ga149": 2.006}, "bond_angles_degrees": [91.2, 92.9, 107.8, 108.1, 108.6, 144.1]}], "end": [{"atom": "H270", "bonds_angstrom": {"N132": 1.03}}, {"atom": "Ga117", "bonds_angstrom": {"N130": 1.941, "N98": 1.943, "N103": 1.947}, "bond_angles_degrees": [107.5, 107.8, 109.6]}, {"atom": "Ga105", "bonds_angstrom": {"N88": 1.929, "N120": 1.965, "N107": 1.966}, "bond_angles_degrees": [105.9, 108.2, 112.1]}, {"atom": "Ga99", "bonds_angstrom": {"N87": 1.922, "N128": 1.962, "N100": 1.978}, "bond_angles_degrees": [106.0, 108.5, 111.0]}, {"atom": "Ga131", "bonds_angstrom": {"N155": 1.934, "N148": 2.017, "O200": 2.019, "N132": 2.029}, "bond_angles_degrees": [75.6, 87.1, 107.8, 116.9, 119.3, 141.4]}, {"atom": "N132", "bonds_angstrom": {"H270": 1.03, "Ga145": 2.014, "Ga131": 2.029, "Ga149": 2.134}, "bond_angles_degrees": [86.5, 87.5, 89.6, 105.9, 117.8, 135.8]}]}, "near_atoms_in_HSE06_angstrom": {"start": {"H270": [0.0, -1.24, -0.95], "N132": [0.06, 1.4, 1.21], "Ga99": [-1.67, -0.47, -1.67], "Ga113": [0.04, 2.04, -0.62], "Ga105": [1.76, -0.44, -1.67], "Ga131": [0.06, -0.18, 2.31], "N100": [-1.54, 1.43, -1.58], "N107": [1.61, 1.45, -1.59], "N148": [-1.62, -1.26, 2.43], "Ga145": [-1.54, 2.08, 2.11], "Ga117": [0.01, -3.2, -0.73], "N128": [-3.1, -1.15, -0.6], "N120": [3.15, -1.11, -0.56], "Ga149": [1.66, 2.18, 2.13], "Ga143": [-3.09, -0.51, 1.24], "N155": [1.76, -1.1, 2.69], "N144": [-3.11, 1.44, 1.19], "N139": [3.2, 1.48, 1.16], "N130": [0.02, -3.61, 1.11], "O200": [-1.19, 0.89, 3.6], "N87": [-1.56, -1.16, -3.43], "N88": [1.61, -1.14, -3.42], "H161": [1.53, 1.71, 3.59], "N98": [-1.59, -3.73, -1.6], "N103": [1.61, -3.71, -1.62], "Si183": [-1.94, -0.53, 4.04], "Si169": [2.36, -1.05, 4.45]}, "top, those over 0.1 Å from the start": {"H270": [0.0, 0.0, 0.0], "N132": [0.03, 1.18, 1.03], "Ga99": [-1.52, -0.46, -1.57], "Ga113": [0.03, 2.11, -0.75], "Ga105": [1.59, -0.45, -1.56], "Ga145": [-1.55, 2.0, 2.03], "Ga149": [1.66, 2.1, 2.05], "H161": [1.33, 1.57, 3.46]}, "end, those over 0.1 Å from the start": {"H270": [-0.17, 0.52, 0.48], "N132": [0.0, 1.27, 1.16], "Ga99": [-1.49, -0.55, -1.6], "Ga113": [0.04, 2.19, -0.82], "Ga105": [1.55, -0.53, -1.59], "Ga131": [0.1, -0.19, 2.56], "Ga117": [0.01, -2.97, -0.75], "H161": [1.32, 1.59, 3.47]}}, "run_times": ["r²SCAN relaxation in our DFT code (269 atoms): 61 s on 16 vCPUs (AMD EPYC).", "r²SCAN single point with a search for lower states in our DFT code, 4 runs (269 atoms): 144 to 387 s each on 16 vCPUs (AMD EPYC, Intel Xeon, Intel Xeon 6975P-C).", "sketches of the reaction's routes from a model of springs: 5 s on 2 vCPUs (AMD EPYC).", "searches for saddles and their ends with a learned potential, and not DFT (269 atoms): 52 s on one shared H100.", "r²SCAN single point in our DFT code, 4 runs (269 atoms): 82 to 174 s each on 16 vCPUs (AMD EPYC 9755, Intel Xeon 6975P-C, Intel Xeon Platinum 8488C).", "r²SCAN relaxation of a reaction's end in our DFT code, 8 runs (269 atoms): 89 to 508 s each on 16 vCPUs (AMD EPYC, Intel Xeon).", "r²SCAN elastic band in our DFT code (269 atoms): 1,837 s on 16 vCPUs (AMD EPYC).", "HSE06 relaxation in our DFT code (269 atoms): 459 s on 16 vCPUs (AMD EPYC).", "HSE06 single point with a search for lower states in our DFT code (269 atoms): 43 s on one H200.", "HSE06 relaxation of a reaction's end in our DFT code, 2 runs (269 atoms): 550 to 864 s each on 16 vCPUs (AMD EPYC, Intel Xeon).", "HSE06 elastic band in our DFT code (269 atoms): 2,491 s on 32 vCPUs (AMD EPYC).", "HSE06 single point with a search for lower states in our DFT code, 2 runs (269 atoms): 42 to 43 s each on one H100.", "HSE06 single point with a search for lower states in our DFT code (269 atoms): 2,928 s on 32 vCPUs (Intel Xeon).", "HISS single point with a search for lower states in our DFT code, 3 runs (269 atoms): 853 to 1,032 s each on 32 vCPUs (AMD EPYC, Intel Xeon).", "HISS single point with a search for lower states in our DFT code (269 atoms): 66 s on one H200.", "r²SCAN displacements of hydrogen in our DFT code, 3 runs (269 atoms): 275 to 434 s each on 16 vCPUs (Intel Xeon)."]}